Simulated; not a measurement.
{"formula": "PrTe2Se", "space_group": "Cmcm", "property": "Bader charges", "method": {"name": "r²SCAN+rVV10, with Bader's analysis of the density", "program": "our DFT code", "known_error": "In our tests on ten compounds of lanthanides with 4f in the core, our DFT code's charge on the lanthanide was 0.03 to 0.08 e higher than VASP's, and no other element's differed by more."}, "notes": ["A Bader charge is not an oxidation state: in a salt it's usually smaller, and in an alloy it also counts how the atoms share the space.", "Our own script averages the atoms' charges, and gives any maximum of the density on a bond between two like atoms of a non-metal or metalloid to those atoms.", "Electrons between the atoms, as in an electride, count as an atom's unless the density has a maximum there.", "The values leave out spin–orbit coupling.", "The remaining notes are on the crystal's structure and ground state.", "Pr is calculated as trivalent, with its 4f electrons held in the core, so their moment and levels are left out. Its PAW file is pslibrary's, regenerated with an added f projector that was set by agreement with VASP.", "The ground state's values with spin–orbit coupling are our DFT code's without it, plus the changes that VASP finds in r²SCAN, since our DFT code can't add it with our PAW files that hold 4f electrons in the core."], "caution": "The crystal's structure or ground state is in some doubt; see the notes after the results.", "structure": {"cell": {"a": 4.296, "b": 25.612, "c": 4.281}, "sites": [["Pr", "4c", 0, 0.1776, 0.25], ["Te", "4c", 0, 0.5737, 0.25], ["Te", "4c", 0, 0.9265, 0.25], ["Se", "4c", 0, 0.2954, 0.25]], "relaxed_in": "r²SCAN+rVV10", "starting_structure": "a calculated one from the Materials Project"}, "values": {"mean_charges_e": {"Pr": 1.81, "Te": -0.27, "Se": -1.28}, "mean_basin_volumes_Å3": {"Pr": 20.6, "Te": 32.5, "Se": 32.1}}, "ground_state": {"method": "r²SCAN+rVV10", "program": "our DFT code", "energy_above_hull_meV_per_atom": 5, "magnetic_order_without_4f_moments": "none"}, "notes_on_the_results": {"notes": ["The remaining notes are on the crystal's structure and ground state.", "The crystal lies 5 meV per atom above another structure of this formula, one from Alexandria in space group Cmcm too, with much the same sites.", "The lower structure of this formula is probably the crystal itself, calculated on other k-points, so the energy above the hull may be only their error."]}, "run_times": {"this_property": ["Our DFT code, r²SCAN+rVV10 single point with Bader charges (8 atoms, 384 k-points): 13 s on 16 vCPUs (AMD EPYC)."]}}